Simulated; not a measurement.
{"material": "amorphous SiO₂/largely crystalline HfO₂ with an oxide layer of 75% Zr and 25% Nb", "family": "dipole layers between amorphous silica and largely crystalline hafnia", "design": {"dopant": "Nb", "codopant": "Zr", "share": 75}, "added_cations_1e14_per_cm2": {"Nb": 1.81, "Zr": 5.44}, "method": "Learned potentials made this structure. NEP89 quenched the two films, and PET-MAD relaxed them, and then, with every mass set to 25 u, melted the middle of the stack at 5000 K, held it at 3200 K for 4.5 ps, cooled it to 1400 K in 9 ps and then to 100 K, and relaxed it. r²SCAN at 500 eV (PAW, Γ point, dipole correction) then relaxed it for up to 12 steps, towards 0.12 eV/Å. Atoms tagged 0 stayed where the potentials put them, and those tagged 2 moved as one body. The undoped stacks' and crystalline oxides' values were calculated beforehand in the DFT code, with the same PAW files. A threshold shift is the vacuum step of a blank, which is the same stack with a layer of HfO₂, less this stack's.", "check_against_measurements": "This method missed its check: for six elements, differences between mean shifts were 0.32 V off, where 0.25 was allowed and predicting no change gives 0.44. That supports a large change's direction, and not its size. The other quantities are unchecked. No measured shift was compared for Nb. No measured shift was compared for Zr.", "limits": "There is no silicon channel, gate metal or fixed charge, and the layer was put at the interface by hand. The potentials have no explicit long-range electrostatics. PET-MAD's energies favour large dipoles more than r²SCAN's do, so it probably exaggerates differences between layers. The slab's free faces can set its gap. The melt's height is fixed by an assumed volume for each oxide, which the added thickness mostly repeats.", "note": "This is one small glass. Its step scatters from glass to glass by 0.6 to 1.2 V, depending on the layer, so only the mean of many is a prediction. A state's shares are as the DFT code divides it among the atoms, and another division would give other shares.", "zero_of_the_shifts": "The blank only adds HfO₂ to HfO₂, which should shift nothing, yet its vacuum step lies 0.26 ± 0.05 V from that of the stack with no layer, for an unknown cause. So the zero of these shifts is unsure by about that much, and those from the blank were mostly more negative than the measured ones. This layer's mean shift is negative from the blank and positive from the stack with no layer, so the calculation doesn't show which way it moves a threshold.", "threshold_shift_of_all_cells_V": {"mean": -0.087, "standard_error": 0.065, "cells": 128, "mean_from_the_stack_with_no_layer": 0.178}, "r2SCAN": {"vacuum_step_hafnia_less_silica_eV": -1.593, "slab_gap_eV": 3.444, "highest_filled_state_shares": {"O": 0.95, "Si": 0.01, "Hf": 0.02, "Nb": 0.0, "Zr": 0.01}, "lowest_empty_state_shares": {"O": 0.34, "Si": 0.01, "Hf": 0.05, "Nb": 0.54, "Zr": 0.06}, "threshold_shift_V": -0.026, "largest_force_left_eV_per_angstrom": 0.065, "dopants": {"Nb": {"effective_coordination_number": 4.32, "oxygen_bond_angstrom": 1.906, "share_of_its_oxygens_on_Si": 0.3, "share_of_its_oxygens_on_Hf": 0.5}, "Zr": {"effective_coordination_number": 4.88, "oxygen_bond_angstrom": 2.055, "share_of_its_oxygens_on_Si": 0.38, "share_of_its_oxygens_on_Hf": 0.42}}, "Si_O_Si_bridges": 42, "oxygens_on_one_Si": 12, "O_O_bonds": 0}, "structure_from_the_learned_potentials": {"cell_angstrom": [10.5, 10.5, 30.0], "elements": "O O O O O O Si Si O Si Si O Si Si O O O Si O O O O O Si O Si O O O O O O Si O O Si Si Si O Si O O O O Si O O O Si O O Si Si Si O Si O O O Si O Si O O O Si O O O Si O O O Hf O Hf O O Hf O O O O O Hf Hf O O O O O O Hf O Hf O O O O Hf O O O O O O Hf Hf Hf Hf O O Hf O O O Hf Hf O O O Hf O O O Hf Hf Hf O Hf O O O Hf Hf O O Hf O O O O O Hf O Nb O O O O O O O Zr O Zr O O O Nb O O O Zr O Zr Zr Zr O", "tags": "0100101101011100000011111000011001011101100101010000111000100011111111112112211222121222121121121111222111121211222221222121222221211211121121111111111111111111111111111", "positions_angstrom": [[6.141, 8.973, 7.664], [0.416, 3.67, 13.102], [9.391, 1.949, 9.424], [10.166, 5.298, 6.618], [0.911, 7.708, 10.207], [6.963, 2.756, 8.776], [8.346, 3.206, 9.524], [8.487, 2.14, 16.634], [1.742, 6.793, 5.846], [4.353, 8.777, 10.865], [8.683, 5.002, 7.224], [9.026, 0.294, 11.509], [8.103, 5.262, 11.477], [3.991, 10.284, 14.491], [5.403, 3.307, 6.818], [3.148, 7.397, 8.022], [1.824, 9.548, 8.347], [3.17, 6.574, 6.618], [3.683, 3.306, 8.796], [4.172, 9.455, 9.413], [5.743, 9.065, 11.666], [4.413, 0.113, 16.06], [6.497, 7.191, 13.472], [3.481, 3.357, 10.441], [8.168, 5.295, 13.089], [0.199, 6.823, 6.368], [8.494, 9.266, 6.94], [4.538, 7.1, 5.889], [6.724, 8.22, 5.368], [3.646, 1.825, 10.973], [2.789, 4.61, 13.632], [7.877, 6.436, 7.002], [0.592, 8.653, 8.934], [2.098, 3.969, 11.059], [10.077, 9.801, 9.417], [9.047, 0.412, 9.889], [0.085, 7.035, 11.432], [6.33, 8.725, 13.128], [7.638, 0.006, 9.178], [7.013, 5.788, 14.106], [5.301, 9.258, 14.305], [3.407, 5.007, 6.869], [8.854, 4.558, 8.797], [1.104, 6.127, 12.281], [5.357, 8.448, 6.307], [9.362, 6.113, 10.922], [4.016, 9.436, 6.649], [0.41, 9.78, 17.15], [8.147, 7.855, 6.158], [7.968, 3.675, 6.538], [6.979, 1.038, 6.83], [7.304, 10.127, 7.651], [3.027, 0.779, 12.074], [5.249, 5.759, 10.303], [7.732, 9.46, 13.287], [4.506, 4.257, 7.785], [0.11, 7.644, 7.77], [5.345, 5.358, 8.698], [5.794, 4.77, 14.084], [3.329, 9.028, 8.097], [9.567, 7.525, 5.39], [6.842, 2.643, 7.166], [8.143, 3.684, 11.05], [2.682, 9.406, 14.537], [4.387, 7.131, 10.662], [9.198, 9.655, 12.669], [4.596, 4.435, 10.983], [1.15, 2.823, 19.346], [6.755, 5.945, 10.864], [1.605, 4.585, 12.51], [9.918, 8.271, 12.26], [3.238, 9.668, 11.69], [10.336, 3.591, 24.63], [3.345, 9.09, 19.226], [10.308, 7.991, 20.732], [10.334, 10.281, 23.104], [5.084, 9.163, 22.817], [6.852, 5.265, 20.978], [5.057, 6.479, 20.442], [5.084, 6.441, 22.618], [5.085, 3.912, 22.808], [6.832, 3.592, 24.627], [3.526, 2.565, 20.454], [8.584, 9.166, 22.812], [5.16, 1.315, 20.437], [6.834, 5.03, 23.098], [10.337, 6.397, 24.57], [10.332, 1.148, 24.581], [5.68, 2.46, 18.675], [1.583, 9.162, 22.813], [10.31, 5.382, 20.953], [3.256, 5.255, 20.882], [1.583, 7.689, 24.201], [3.426, 0.01, 20.945], [3.167, 4.019, 18.928], [8.585, 3.916, 22.815], [5.096, 10.402, 18.806], [9.084, 2.167, 15.131], [1.348, 1.119, 15.35], [6.86, 9.099, 19.103], [5.092, 1.19, 22.62], [8.584, 6.444, 22.615], [3.331, 8.837, 24.632], [6.752, 10.467, 20.933], [5.039, 7.849, 18.829], [3.158, 5.06, 17.009], [7.028, 3.96, 19.344], [1.584, 2.442, 24.206], [8.684, 6.687, 20.5], [5.084, 7.69, 24.204], [8.489, 10.381, 19.134], [8.948, 3.076, 19.805], [10.336, 5.028, 23.098], [3.335, 6.395, 24.573], [1.589, 6.439, 22.615], [10.332, 8.839, 24.628], [3.334, 10.276, 23.103], [10.362, 9.409, 19.153], [6.833, 6.398, 24.572], [6.834, 8.84, 24.63], [8.585, 1.196, 22.62], [1.826, 1.406, 20.568], [1.586, 3.909, 22.811], [10.223, 6.064, 17.228], [3.335, 3.589, 24.629], [3.335, 5.027, 23.099], [8.583, 7.694, 24.2], [5.086, 2.444, 24.202], [3.337, 1.147, 24.573], [8.467, 1.315, 20.557], [1.58, 1.189, 22.623], [6.885, 8.366, 17.118], [9.345, 8.192, 15.652], [6.834, 10.282, 23.105], [10.117, 4.134, 18.384], [8.821, 7.996, 18.678], [1.47, 7.93, 18.914], [8.585, 2.443, 24.207], [6.888, 7.747, 20.555], [10.386, 0.352, 20.852], [6.839, 1.149, 24.581], [1.527, 1.141, 12.46], [5.091, 4.947, 19.083], [1.489, 6.608, 20.547], [8.372, 5.495, 18.9], [5.142, 1.699, 16.991], [3.324, 7.754, 20.697], [4.586, 6.707, 15.543], [3.156, 8.42, 17.258], [0.736, 3.493, 16.879], [10.111, 10.278, 13.844], [4.007, 0.965, 13.416], [3.251, 2.235, 17.731], [0.201, 1.869, 13.904], [4.912, 3.024, 15.826], [0.793, 9.257, 15.29], [7.035, 1.324, 16.686], [1.754, 0.115, 19.02], [1.326, 7.333, 15.448], [8.64, 7.08, 16.813], [7.598, 6.016, 15.614], [1.521, 5.32, 18.929], [9.68, 1.595, 17.636], [4.98, 8.31, 16.434], [8.177, 3.581, 17.379], [1.843, 6.654, 17.154], [4.093, 4.796, 15.084], [1.211, 1.592, 17.291], [6.765, 2.519, 20.838]]}, "structure_after_r2SCAN": {"cell_angstrom": [10.5, 10.5, 30.0], "elements": "O O O O O O Si Si O Si Si O Si Si O O O Si O O O O O Si O Si O O O O O O Si O O Si Si Si O Si O O O O Si O O O Si O O Si Si Si O Si O O O Si O Si O O O Si O O O Si O O O Hf O Hf O O Hf O O O O O Hf Hf O O O O O O Hf O Hf O O O O Hf O O O O O O Hf Hf Hf Hf O O Hf O O O Hf Hf O O O Hf O O O Hf Hf Hf O Hf O O O Hf Hf O O Hf O O O O O Hf O Nb O O O O O O O Zr O Zr O O O Nb O O O Zr O Zr Zr Zr O", "tags": "0100101101011100000011111000011001011101100101010000111000100011111111112112211222121222121121121111222111121211222221222121222221211211121121111111111111111111111111111", "positions_angstrom": [[6.141, 8.973, 7.664], [0.434, 3.688, 13.092], [9.391, 1.949, 9.424], [10.166, 5.298, 6.618], [0.909, 7.723, 10.214], [6.963, 2.756, 8.776], [8.346, 3.207, 9.525], [8.458, 2.17, 16.58], [1.742, 6.793, 5.846], [4.331, 8.762, 10.858], [8.683, 5.002, 7.224], [9.011, 0.3, 11.502], [8.102, 5.275, 11.463], [3.956, 10.275, 14.466], [5.403, 3.307, 6.818], [3.148, 7.397, 8.022], [1.824, 9.548, 8.347], [3.17, 6.574, 6.618], [3.683, 3.306, 8.796], [4.172, 9.455, 9.413], [5.72, 9.05, 11.654], [4.387, 0.111, 16.031], [6.503, 7.195, 13.465], [3.476, 3.358, 10.437], [8.188, 5.316, 13.074], [0.199, 6.823, 6.368], [8.494, 9.266, 6.94], [4.538, 7.1, 5.889], [6.724, 8.22, 5.368], [3.61, 1.824, 10.963], [2.814, 4.647, 13.583], [7.877, 6.436, 7.002], [0.592, 8.653, 8.934], [2.099, 4.002, 11.037], [10.077, 9.801, 9.417], [9.047, 0.412, 9.883], [0.066, 7.05, 11.426], [6.305, 8.723, 13.115], [7.638, 0.006, 9.178], [7.028, 5.795, 14.093], [5.257, 9.239, 14.277], [3.407, 5.007, 6.869], [8.854, 4.558, 8.797], [1.083, 6.147, 12.278], [5.357, 8.448, 6.307], [9.349, 6.134, 10.892], [4.016, 9.436, 6.649], [0.399, 9.797, 17.126], [8.147, 7.855, 6.158], [7.968, 3.675, 6.538], [6.979, 1.038, 6.83], [7.304, 10.127, 7.651], [2.995, 0.766, 12.051], [5.242, 5.75, 10.305], [7.693, 9.485, 13.276], [4.506, 4.257, 7.785], [0.11, 7.644, 7.77], [5.345, 5.358, 8.698], [5.818, 4.763, 14.068], [3.329, 9.028, 8.097], [9.567, 7.525, 5.39], [6.842, 2.643, 7.166], [8.144, 3.693, 11.047], [2.645, 9.407, 14.513], [4.365, 7.115, 10.659], [9.164, 9.663, 12.664], [4.607, 4.416, 10.978], [1.122, 2.849, 19.308], [6.746, 5.949, 10.865], [1.61, 4.613, 12.49], [9.876, 8.274, 12.259], [3.207, 9.655, 11.666], [10.325, 3.608, 24.582], [3.324, 9.117, 19.186], [10.297, 8.019, 20.71], [10.324, 10.299, 23.056], [5.074, 9.18, 22.769], [6.851, 5.29, 20.927], [5.058, 6.52, 20.397], [5.073, 6.458, 22.57], [5.074, 3.929, 22.76], [6.822, 3.609, 24.579], [3.51, 2.586, 20.402], [8.574, 9.184, 22.763], [5.143, 1.347, 20.388], [6.824, 5.047, 23.05], [10.326, 6.415, 24.521], [10.322, 1.165, 24.533], [5.62, 2.521, 18.632], [1.573, 9.179, 22.764], [10.3, 5.399, 20.892], [3.252, 5.279, 20.843], [1.573, 7.706, 24.153], [3.414, 0.034, 20.898], [3.181, 4.045, 18.872], [8.575, 3.934, 22.767], [5.077, 10.454, 18.742], [9.038, 2.202, 15.069], [1.317, 1.149, 15.314], [6.86, 9.135, 19.071], [5.081, 1.208, 22.572], [8.574, 6.461, 22.567], [3.321, 8.855, 24.583], [6.736, 10.494, 20.879], [5.034, 7.901, 18.802], [3.144, 5.064, 16.954], [7.016, 3.984, 19.285], [1.574, 2.46, 24.158], [8.675, 6.712, 20.458], [5.073, 7.708, 24.156], [8.477, 10.419, 19.089], [8.927, 3.106, 19.76], [10.326, 5.045, 23.05], [3.324, 6.412, 24.525], [1.578, 6.456, 22.567], [10.322, 8.856, 24.58], [3.324, 10.293, 23.055], [10.352, 9.432, 19.124], [6.823, 6.415, 24.524], [6.824, 8.857, 24.582], [8.575, 1.214, 22.572], [1.812, 1.437, 20.521], [1.576, 3.927, 22.763], [10.225, 6.102, 17.217], [3.325, 3.606, 24.58], [3.325, 5.045, 23.05], [8.573, 7.711, 24.152], [5.075, 2.461, 24.154], [3.326, 1.164, 24.524], [8.455, 1.344, 20.51], [1.57, 1.207, 22.575], [6.883, 8.377, 17.095], [9.324, 8.214, 15.65], [6.824, 10.299, 23.057], [10.116, 4.163, 18.353], [8.81, 8.029, 18.66], [1.456, 7.961, 18.889], [8.574, 2.461, 24.159], [6.884, 7.78, 20.519], [10.377, 0.382, 20.804], [6.828, 1.166, 24.532], [1.491, 1.117, 12.432], [5.083, 5.008, 19.036], [1.489, 6.626, 20.504], [8.345, 5.539, 18.84], [5.114, 1.697, 16.964], [3.314, 7.78, 20.655], [4.621, 6.7, 15.538], [3.15, 8.408, 17.225], [0.705, 3.524, 16.841], [10.069, 10.29, 13.84], [3.976, 0.952, 13.388], [3.22, 2.248, 17.696], [0.168, 1.886, 13.86], [4.868, 3.003, 15.777], [0.757, 9.268, 15.269], [7.004, 1.357, 16.654], [1.744, 0.146, 18.978], [1.293, 7.35, 15.42], [8.625, 7.094, 16.804], [7.605, 6.021, 15.602], [1.545, 5.341, 18.892], [9.655, 1.614, 17.57], [4.977, 8.314, 16.412], [8.146, 3.6, 17.342], [1.834, 6.668, 17.115], [4.106, 4.798, 15.045], [1.19, 1.618, 17.254], [6.752, 2.542, 20.778]]}, "run_times": ["melt and quench of 2 cells with the learned potential PET-MAD, 64 runs (169 atoms): 2,537 to 5,374 s each on 4 vCPUs (AMD EPYC, Intel Xeon).", "r²SCAN relaxation, 128 runs (169 atoms): 93 to 1,081 s each on 16 vCPUs (AMD EPYC, Intel Xeon).", "HSE06 single point, 4 runs (169 atoms): 486 to 819 s each on 16 vCPUs (AMD EPYC, Intel Xeon)."]}